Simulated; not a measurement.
{"formula": "C12H8N6O2S2", "space_group": "P-1", "property": "relaxed structure and formation energy", "method": {"name": "r²SCAN+rVV10", "program": "dft", "known_error": "On molecular and organic crystals with hydrogen in our tests, none with a Hubbard U, it put 14 formation energies 0.1 eV per atom below their measured enthalpies, and made volumes 5% too small, on average. Its competing phases and elements may have used any of our builds. Put on one zero, their energies agreed within 0.13 meV per atom in nine of ten, but about one magnetic run in fifty ended in another state."}, "notes": ["The hull is built from a list of measured and predicted phases of these elements, in the same method. Most of those were relaxed by a learned potential and then loosely by DFT, which in a few left the potential's cell as it was.", "The formation energy leaves out zero-point energy, which matters with so much hydrogen, and in our tests those of compounds rich in N–H bonds lay 0.06 to 0.19 eV per atom below their measured enthalpies.", "The cohesive energy is relative to free atoms, and not to free molecules.", "An organic compound can lie far above the hull and still keep, since its bonds change only over high barriers.", "The groups are judged by their atoms' distances, and leave out bonds to metals.", "A label such as C1 counts that element's sites, in the structure's order.", "The formation energy is relative to graphite, H₂ molecules, O₂ molecules, N₂ molecules and orthorhombic S₈.", "Our list of phases has no other structure of this formula, so none was compared."], "caution": "Some of these results are doubtful; see the notes after them.", "values": {"formation_energy_eV_per_atom": 0.029, "energy_above_hull_meV_per_atom": 340, "cohesive_energy_eV_per_atom": 5.03, "band_gap_eV": 0.81, "gap_is_direct": false, "least_direct_gap_eV": 0.82, "density_g_per_cm3": 1.78, "volume_Å3_per_atom": 10.35, "magnetic_order": "none", "covalent_groups_of_non_metals_per_formula_unit": {"C6H3N3O2S": 1, "C6H5N3S": 1}, "dimensions_of_bonding": 0, "is_polar": false, "nearest_neighbours_Å": {"H–N": 1.01, "C–H": 1.08, "O–N": 1.23, "C–N": 1.34, "N–S": 1.61}, "neighbours": {"C1, C5, C6, C7, C9 and C11": "2 C at 1.38 to 1.44 Å and 1 N at 1.34 to 1.44 Å", "C2, C3, C4, C8, C10 and C12": "1 H at 1.08 Å and 2 C at 1.38 to 1.41 Å (C–C–C 116 to 124°)", "H1, H2, H3, H6, H7 and H8": "1 C at 1.08 Å", "H4": "1 N at 1.01 Å, facing 1 N at 2.31 Å (N–H···N 166°)", "H5": "1 N at 1.01 Å, facing 1 N at 2.20 Å (N–H···N 170°)", "O1 and O2": "1 N at 1.23 Å", "N1": "2 O at 1.23 Å (123° apart) and 1 C at 1.44 Å", "N2, N3, N5 and N6": "1 C at 1.34 to 1.35 Å and 1 S at 1.61 Å (C–N–S 106 to 107°)", "N4": "2 H at 1.01 Å (117° apart) and 1 C at 1.35 Å", "S1 and S2": "2 N at 1.61 Å (101° apart)"}, "lowest_mixture_of_other_formulas": [{"formula": "C", "share_of_atoms": 0.381}, {"formula": "NH4CH2O2N", "space_group": "Ibam", "share_of_atoms": 0.209, "formation_energy_eV_per_atom": -0.731, "structure_is_from": "the Materials Project"}, {"formula": "(NH4)2S5", "space_group": "P2_1/c", "share_of_atoms": 0.179, "formation_energy_eV_per_atom": -0.3, "structure_is_from": "the Materials Project"}, {"formula": "N2", "space_group": "P4_2/mnm", "share_of_atoms": 0.124, "formation_energy_eV_per_atom": -0.047, "structure_is_from": "the Materials Project"}, {"formula": "(NH4)2SO4", "space_group": "Pna2_1", "share_of_atoms": 0.107, "formation_energy_eV_per_atom": -0.92, "structure_is_from": "the Materials Project"}], "energy_above_that_mixture_meV_per_atom": 340}, "structure": {"cell": {"a": 7.183, "b": 8.185, "c": 11.534, "alpha": 82.93, "beta": 81.13, "gamma": 68.37}, "sites": [["C", "2i", 0.0065, 0.4534, 0.2858], ["C", "2i", 0.0255, 0.0982, 0.3058], ["C", "2i", 0.0616, 0.7945, 0.6029], ["C", "2i", 0.072, 0.6186, 0.6131], ["C", "2i", 0.1024, 0.348, 0.1892], ["C", "2i", 0.1097, 0.1681, 0.2019], ["C", "2i", 0.3495, 0.7448, 0.8493], ["C", "2i", 0.3697, 0.895, 0.7863], ["C", "2i", 0.4317, 0.5873, 0.7877], ["C", "2i", 0.4522, 0.2587, 0.3908], ["C", "2i", 0.4703, 0.414, 0.3311], ["C", "2i", 0.4671, 0.8909, 0.6702], ["H", "2i", 0.0279, 0.9644, 0.3111], ["H", "2i", 0.1289, 0.8422, 0.5219], ["H", "2i", 0.1455, 0.5375, 0.5402], ["H", "2i", 0.2166, 0.8442, 1.0092], ["H", "2i", 0.2531, 0.6248, 1.0018], ["H", "2i", 0.3033, 1.0198, 0.8265], ["H", "2i", 0.376, 0.2594, 0.4794], ["H", "2i", 0.4755, 1.0136, 0.6268], ["O", "2i", 0.0573, 0.7003, 0.191], ["O", "2i", 0.0975, 0.2799, 0.6319], ["N", "2i", 0.0122, 0.3643, 0.7186], ["N", "2i", 0.191, 0.3903, 0.0849], ["N", "2i", 0.2029, 0.0807, 0.1055], ["N", "2i", 0.2574, 0.7399, 0.96], ["N", "2i", 0.4036, 0.5752, 0.3728], ["N", "2i", 0.4246, 0.4305, 0.8321], ["S", "2i", 0.2734, 0.2158, 0.0125], ["S", "2i", 0.4644, 0.7042, 0.2694]], "relaxed_in": "r²SCAN+rVV10", "before_relaxation": {"source": "a measured one from the Crystallography Open Database", "space_group": "P-1", "cell": {"a": 7.474, "b": 8.349, "c": 11.852, "alpha": 82.88, "beta": 79.48, "gamma": 69.07}, "sites": [["C", "2i", 0.0034, 0.4452, 0.2853], ["C", "2i", 0.0281, 0.0971, 0.3038], ["C", "2i", 0.0619, 0.7994, 0.6082], ["C", "2i", 0.0747, 0.6258, 0.617], ["C", "2i", 0.1015, 0.343, 0.19], ["C", "2i", 0.1119, 0.1666, 0.2018], ["C", "2i", 0.349, 0.7465, 0.8497], ["C", "2i", 0.3716, 0.8924, 0.7908], ["C", "2i", 0.4315, 0.5936, 0.7876], ["C", "2i", 0.4499, 0.2512, 0.3841], ["C", "2i", 0.4688, 0.4049, 0.328], ["C", "2i", 0.4698, 0.8922, 0.6769], ["H", "2i", 0.0345, 0.9831, 0.3104], ["H", "2i", 0.1164, 0.844, 0.5405], ["H", "2i", 0.1376, 0.5584, 0.555], ["H", "2i", 0.2034, 0.83, 0.9964], ["H", "2i", 0.2464, 0.6425, 0.99], ["H", "2i", 0.3204, 0.9951, 0.8273], ["H", "2i", 0.3857, 0.2479, 0.4589], ["H", "2i", 0.4801, 0.9951, 0.6417], ["O", "2i", 0.0466, 0.6917, 0.1931], ["O", "2i", 0.0973, 0.2932, 0.6333], ["N", "2i", 0.0175, 0.373, 0.7192], ["N", "2i", 0.1889, 0.387, 0.0873], ["N", "2i", 0.2081, 0.0813, 0.107], ["N", "2i", 0.2547, 0.7387, 0.9587], ["N", "2i", 0.4011, 0.5612, 0.3712], ["N", "2i", 0.4242, 0.4385, 0.8289], ["S", "2i", 0.2743, 0.2165, 0.0163], ["S", "2i", 0.4631, 0.6903, 0.2722]]}}, "measured": ["Measured at an unlisted temperature: a = 7.474 Å, b = 8.349 Å, c = 11.852 Å, α = 82.88°, β = 79.48° and γ = 69.07° (Bashirov et al., RSC Advances, 2014; COD 7216998). The relaxed volume is 8.3% smaller. In the measured cell, the relaxed fractional coordinates put every atom but H within 0.13 Å of its measured place, and every H within 0.27 Å. A measured place of H is often rough, above all where it was found with X-rays, which hardly see H and put it too near the atom that it is bonded to."], "notes_on_the_results": {"notes": ["DFT reaches this structure both by itself and after a learned potential has taken the relaxation's first steps. No distortion of lower symmetry was looked for, except any that an order of spins or orbitals brings, so the crystal may be unstable against one.", "Its volume ends 8% smaller than in the measured structure from which it began. The calculation leaves out thermal and zero-point expansion.", "The strongest bonds, judged by their lengths, form separate C₆H₃O₂N₃S and C₆H₅N₃S groups, and the shortest contact between those is H–N at 2.20 Å. Between atoms other than H it is O–N at 2.87 Å.", "No moments survive from a start with parallel spins.", "The band gap is indirect, from a point near k = (0.37, 0.2, 0.53) to the zone-boundary point k = (0, 0.5, 0.5). The least direct gap lies at a point near k = (0.34, 0.27, 0.48). Here k is in the reciprocal axes of the conventional cell.", "In our tests on crystals of molecules, so narrow a gap in r²SCAN+rVV10 was typically 25 to 40% narrower than HSE06's, which may itself be too narrow."]}, "run_times": {"relaxation_and_ground_state": ["The learned potential PET-MAD, first guess at the structure, which DFT may not use (60 atoms): 46 s on 4 vCPUs (AMD EPYC).", "r²SCAN+rVV10 single point, 2 runs (60 atoms, 18 k-points, spin-polarised): 18 s each on 16 vCPUs.", "r²SCAN+rVV10 relaxation, 5 runs (60 atoms): from 9 s (18 k-points, 2 steps) to 66 s (32 k-points, 14 steps) on 16 vCPUs, summing to 2.3 min.", "r²SCAN+rVV10 single point with band energies, 2 runs (60 atoms, 48 k-points): 49 s (bands at 129 k-points) and 2.3 min (bands at 92 k-points) on 16 vCPUs.", "Together these used 99 vCPU-minutes."]}}